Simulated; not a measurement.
{"formula": "AgBr", "space_group": "Fm-3m", "property": "a first look at the mean thermal expansion and, from orthorhombic up, each axis's", "method": {"name": "quasi-harmonic phonons in a learned potential, starting from the crystal as relaxed in r²SCAN", "program": "the learned potential PET-MAD", "settings": {"potential": "PET-MAD"}, "run_in": "PET-MAD", "in_general": "The potential, not DFT, relaxes the crystal, whose phonons are calculated with it pulled and pushed. Grüneisen's relation gives the expansion, at the volume of 0 K. A potential's phonons can change erratically with strain. Which axis expands most is often wrong. The potential gives the forces and stresses. Our own scripts relax the crystal and take its compliance and force constants by finite differences, phonopy interpolates those, and the scripts sum over the modes."}, "values": {"mean_linear_thermal_expansion_at_300_K_by_a_learned_potential_in_10⁻⁶/K": null, "mean_linear_thermal_expansion_from_300_to_1000_K_by_a_learned_potential_in_10⁻⁶/K": null, "mean_Grüneisen_parameter_at_300_K_by_a_learned_potential": null, "thermal_pressure_coefficient_at_300_K_by_a_learned_potential_in_MPa/K": null, "Reuss_bulk_modulus_at_300_K_by_a_learned_potential_in_GPa": null, "heat_capacity_at_constant_pressure_at_300_K_by_a_learned_potential_in_J/(K·mol_of_atoms)": null, "thermal_expansion_along_a_at_300_K_by_a_learned_potential_in_10⁻⁶/K": null, "thermal_expansion_along_b_at_300_K_by_a_learned_potential_in_10⁻⁶/K": null, "thermal_expansion_along_c_at_300_K_by_a_learned_potential_in_10⁻⁶/K": null}, "structure": {"cell": {"a": 5.785}, "sites": [["Ag", "4a", 0, 0, 0], ["Br", "4b", 0.5, 0.5, 0.5]], "relaxed_in": "r²SCAN", "starting_structure": "a measured one from the Crystallography Open Database"}, "notes_on_the_results": {"notes": ["Thermal expansion, quasi-harmonic to first order, in the learned potential PET-MAD, which learned r²SCAN. The potential itself relaxed the crystal, to 24.28 Å³ per atom, and every value here is for that structure, which DFT didn't relax. The expansion isn't settled, since some modes change so steeply with strain that the approximation fails by 300 K, as it does near a soft mode or in a very anharmonic crystal. Taken at face value it gives a mean linear coefficient of 6.6 × 10⁻⁶/K. The numbers that follow may be far off, and aren't counted as results. The phonons are on a dense mesh, with the crystal pulled and pushed a little. It leaves out electrons, spins, defects, melting and other changes of phase, and any anharmonicity beyond the modes' shift with strain.", "At 300 K the mean linear coefficient is 6.6 × 10⁻⁶/K. The mean coefficient is 4.4 at 100 K, 6.3 at 200 K, 6.8 at 400 K, 6.8 at 500 K, 6.9 at 700 K, 6.9 at 1000 K and 6.9 at 1300 K, and averages 6.9 from 300 to 1000 K. The modes and the stiffness are kept as at 0 K, so a real crystal's coefficient usually rises further when hot.", "At 300 K the coefficient is the mean Grüneisen parameter, 0.52, times the heat capacity, 1.68 J/(K cm³), over three times the bulk modulus, 43.8 GPa by Reuss's bound, all at the volume that zero-point motion gives at 0 K. The first two multiply to the thermal pressure coefficient, by which the pressure rises at fixed volume: 0.87 MPa/K.", "The lowest third of the modes, at 32 cm⁻¹ on average and with 70% of their kinetic energy on Ag, have a Grüneisen parameter of −3.22, and add −13.8 × 10⁻⁶/K to the mean coefficient. For the middle third (68 cm⁻¹, 61% on Ag) those are 2.45 and 10.5, and for the highest (109 cm⁻¹, 81% on Br) 2.38 and 10.0.", "Modes with a negative Grüneisen parameter, which stiffen as the crystal swells, take 16.6 × 10⁻⁶/K from the mean coefficient, which is 71% of what the rest adds. They lie at 25 cm⁻¹ on average, with 75% of their kinetic energy on Ag.", "Zero-point motion changes the static crystal's volume by +0.33%, and warming to 300 K by a further +0.33%. That takes the bulk modulus from the static crystal's 44.2 GPa to 43.3. The heat capacity at 300 K is 24.7 J/(K·mol of atoms) at constant volume, and 24.7 at constant pressure."]}, "run_times": {"this_calculation": ["The learned potential PET-MAD, relaxation (2 atoms): 13 s on 4 vCPUs (AMD EPYC).", "The learned potential PET-MAD, relaxation, and quasi-harmonic phonons in supercells (2-atom unit cell): 29 s on 4 vCPUs (AMD EPYC).", "Together these used 2.8 vCPU-minutes."]}}